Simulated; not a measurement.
{"fragment": "N2H4", "formula": "H4N2", "covered_by": "I*, 7 in the cell, or 6.3 a nm²", "face": "Mo(321)", "about": "Part of a network of reactions for the thermal atomic layer deposition of Mo on itself. The slab was cut from the crystal at rev-vdW-DF2's lattice (a = 3.149 Å), and is 8.2 Å thick, with its lowest 45% of atoms held. It has narrow (110) terraces, between close-packed steps. In rev-vdW-DF2's tests of this slab with Cl, CO and an adatom, a finer k-mesh than the energies' moved an energy of adsorption by up to 0.02 eV (0.9%), a wider cell (where the site was the same) by 0.010 eV (0.5%), and more held layers by 0.007 eV (0.4%), where the percentages are of those energies' mean size.", "method": "Plane-wave PAW DFT in our DFT code. rev-vdW-DF2 made the structures and vibrations, from starts that learned potentials proposed, and r²SCAN+rVV10, optB88-vdW and RPBE are single points on those structures. optB88-vdW is close kin to rev-vdW-DF2, so their agreement shows little. RPBE has no dispersion, so it binds large fragments too weakly, to the slab and to each other. A star marks what is adsorbed. Energies are electronic, with no zero-point energy unless they say so. PET-MAD ran with D3 dispersion. The slab is Mo66, with its lowest 30 atoms held, in a cell of 1.11 nm² by 25 Å, with a dipole correction. Its k-mesh is 2×2 shifted for structures and 3×3 for energies, which are extrapolated from a Gaussian smearing of 0.2 eV. Each energy had a search for lower electronic states. rev-vdW-DF2's also tested for a magnet, and the other methods have spin only where it found one. In a bond or a structure the slab's atoms are marked (s) and the layer's (l), and z is from the slab's highest atom under the layer alone. Atoms count as bonded within 1.22 times the sum of their covalent radii plus 0.1 Å, and hollows of different stacking aren't told apart. Wavenumbers are with the slab held still, so by the reduced mass the stretch of a bond to one of its atoms is too low, by up to about half where that atom is much the lighter. The layer is held still too, so the stretch of a heavy atom's bond to one of its light atoms can be several times too low. The layer's copies are spectators, and whatever the equation names is added to them. Every structure has that same count, which stay whole on the slab but are arranged anew, and its energy is taken against the layer alone, as its own search arranged it, which needn't be the lowest way. What is added can squeeze the spectators into the rest of a small cell, which can cost more than on a wide face at this coverage. Only a metal atom that is added, bare or in a complex, may bond to spectators, and not if one of its ligands is their like. Any other bond to one counts as another species, and so as another step. Whether such a layer would form, or last at a process's temperature, isn't tested here.", "the_layer_alone_in_rev-vdW-DF2": {"copies_by_their_bonds": {"I to 3 Mo": 3, "I to 2 Mo": 3, "I to 5 Mo": 1}}, "known_errors": ["Against 9 binding energies of H, O and small molecules on Ru, Rh and Ir, derived from measurements, the mean absolute error was 0.33 eV (29% of the mean size) in rev-vdW-DF2, 0.49 (43%) in r²SCAN+rVV10, 0.33 (29%) in optB88-vdW and 0.29 (25%) in RPBE. In rev-vdW-DF2, all of them were too strong. RPBE's error is mostly that of NH₃ and two alkanes, which it binds too weakly or not at all. In rev-vdW-DF2, 7 differences between them of over 0.2 eV (0.61 on average) were 25% off, and 100% had the right sign. So rev-vdW-DF2 missed our pass mark (0.2 eV and 25%, with differences under 50% off and 85% right in sign). Trends between faces are barely tested. No measured case had a halogen, a precursor or a large ligand, or was on Mo or a compound.", "That check is of clean faces. Among spectators only two values were checked, water's binding among O on Ru and CO's barrier to burning among O on Rh (with 0.44 of a layer, against the measured 0.5), and the mean absolute error was 0.18 eV (20% of the mean size) in rev-vdW-DF2, 0.33 (37%) in r²SCAN+rVV10, 0.18 (21%) in optB88-vdW and 0.27 (30%) in RPBE. These are too few for a pass.", "A lower arrangement may exist. A fragment that is no step's reactant has seldom had such a start.", "Of 161 random states and tops on covered faces, a search twice as long from another seed found one lower by over 0.1 eV for 29 (18%), by 1.12 eV at most, and only a higher one for 25. It found one for 1 of the 2 that had none.", "In 14 random cases with no spin in the narrower cells, VASP's r²SCAN+rVV10 gave the saddles' heights over their two ends within 0.008 eV of this program's on average (1.0% of their mean size), and 0.04 eV at worst."], "search": "The learned potential PET-MAD relaxed 68 starts, and then 32 changes to the lowest. Another learned potential relaxed the lowest again. DFT relaxed 5 of the proposed structures.", "reaction": "N2H4(g) → N2H4*", "its_energy_eV": {"covered": {"rev-vdW-DF2": -1.39, "r²SCAN+rVV10": -1.54, "optB88-vdW": -1.47, "RPBE": -0.46, "range": "1.08 eV, 89% of their mean size (0.15 eV without RPBE)", "signs": "agree"}, "clean": {"rev-vdW-DF2": -1.87, "r²SCAN+rVV10": -2.05, "optB88-vdW": -1.85, "RPBE": -1.14}}, "rise_from_the_clean_face_eV": {"rev-vdW-DF2": 0.48, "r²SCAN+rVV10": 0.51, "optB88-vdW": 0.38, "RPBE": 0.67, "range": "0.29 eV, 57% of their mean size (0.13 eV without RPBE)", "signs": "agree"}, "in_rev-vdW-DF2": {"bonded": "N to 1 Mo (×2)", "bonded_on_the_clean_face": "N to 1 Mo (×2)", "bonds_to_the_slab_Å": {"N1–Mo(s)": [2.27], "N4–Mo(s)": [2.31]}, "own_bonds_Å": {"N1–H2": 1.03, "N1–H3": 1.03, "N1–N4": 1.46, "N4–H5": 1.03, "N4–H6": 1.03}, "bader_charge_e": 0.05, "bader_charges_e": {"N1": -0.75, "H2": 0.38, "H3": 0.39, "N4": -0.75, "H5": 0.38, "H6": 0.39}, "work_function_eV": {"the_layer_alone": 4.52, "with_it": 4.45}, "wavenumbers_cm-1": "150 178 224 320 390 489 532 930 1099 1127 1152 1348 1499 1518 3170 3209 3247 3285", "to_the_nearest_spectators_Å": ["H3–I(l) 2.60", "H5–I(l) 2.84", "H6–I(l) 2.93"], "structure_Å": "N1 0.00 0.00 1.19; H2 -0.52 -0.89 1.23; H3 0.63 0.07 2.01; N4 -0.98 1.08 1.25; H5 -1.88 0.72 1.58; H6 -0.64 1.78 1.93; Mo(s) 0.97 0.24 -0.85; Mo(s) -0.97 2.11 -0.82; I(l) 2.46 1.83 2.53; I(l) -4.02 2.58 1.27; I(l) -0.94 4.65 2.48"}, "run_times": ["a search for a fragment's layers with the learned potential PET-MAD (78 atoms): 1,413 s on 16 vCPUs (AMD EPYC).", "anneals by molecular dynamics, and relaxations with a learned potential, and not DFT (73 atoms): 92 s on one shared H100.", "relaxations with a learned potential, and not DFT, 2 runs (73 to 79 atoms): 1 to 2 s each on one shared H100.", "rev-vdW-DF2 relaxation of a slab in our DFT code, 9 runs (73 to 79 atoms): 81 to 242 s each on 16 vCPUs (AMD EPYC, Intel Xeon).", "rev-vdW-DF2 single point on a slab in our DFT code, with a search for lower electronic states, 3 runs (73 to 79 atoms): 36 to 488 s each on 16 vCPUs (AMD EPYC, Intel Xeon).", "a search for a fragment's poses with the learned potential PET-MAD (72 atoms): 180 s on 16 vCPUs (AMD EPYC).", "a search for a fragment's poses among spectators with the learned potential PET-MAD (79 atoms): 231 s on 16 vCPUs (Intel Xeon).", "r²SCAN+rVV10 single point on a slab in our DFT code, with a search for lower electronic states, 2 runs (73 to 79 atoms): 145 to 234 s each on 16 vCPUs (AMD EPYC).", "optB88-vdW single point on a slab in our DFT code, with a search for lower electronic states, 2 runs (73 to 79 atoms): 87 to 128 s each on 16 vCPUs (AMD EPYC, Intel Xeon).", "RPBE single point on a slab in our DFT code, with a search for lower electronic states, 2 runs (73 to 79 atoms): 46 to 60 s each on 16 vCPUs (AMD EPYC).", "rev-vdW-DF2 force constants of an adsorbate by finite differences in our DFT code (79 atoms): 625 s on 16 vCPUs (AMD EPYC)."]}